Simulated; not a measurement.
{"series": "CHCH(O)CHC* → CCHCH(C)O* + H*, on the clean faces of conductors", "what_changes": "the face", "about": "These values are gathered from the members' own records, and the series may have further members that aren't given here. A pair of members is compared in the methods that have both. The methods disagree on it if two put it in opposite orders, each by more than any stated margin, and it's otherwise too close to tell if one is within that margin. Signs are counted likewise. A percentage is null where the mean size is within the margin. Agreement between methods doesn't show that they're right.", "quantities": [{"quantity": "the reaction's energy, in eV", "methods_and_checks": ["Plane-wave PAW DFT. rev-vdW-DF2 made the structures and vibrations, from starts that learned potentials proposed, and r²SCAN+rVV10, optB88-vdW and RPBE are single points on those structures. optB88-vdW is close kin to rev-vdW-DF2, so their agreement shows little, and RPBE has no dispersion, so it binds large fragments too weakly. A star marks what is adsorbed. Each fragment is alone in its cell on a clean face, where a film that grows is crowded and rough. Energies are electronic, with no zero-point energy unless they say so. Against 9 binding energies of H, O and small molecules on Ru, Rh and Ir, derived from measurements, the mean absolute error was 0.33 eV (29% of the mean size) in rev-vdW-DF2, 0.49 (43%) in r²SCAN+rVV10, 0.33 (29%) in optB88-vdW and 0.29 (25%) in RPBE. In rev-vdW-DF2, all of them were too strong. RPBE's error is mostly that of NH₃ and two alkanes, which it binds too weakly or not at all. In rev-vdW-DF2, 7 differences between them of over 0.2 eV (0.61 on average) were 25% off, and 100% had the right sign. So rev-vdW-DF2 missed our pass mark (0.2 eV and 25%, with differences under 50% off and 85% right in sign). Trends between faces are barely tested. No measured case had a halogen, a precursor or a large ligand, or was on Mo or a compound."], "members": [{"member": "Ir(111)", "rev-vdW-DF2": 0.01, "r²SCAN+rVV10": -0.08, "optB88-vdW": 0.09, "RPBE": 0.04}, {"member": "Ru(0001)", "rev-vdW-DF2": -0.27, "r²SCAN+rVV10": -0.36, "optB88-vdW": -0.22, "RPBE": -0.21}], "agreement": {"margin": 0.05, "all methods but RPBE": {"on_each_member's_sign": {"agree": 1, "disagree": 1}, "on_each_pair's_order": {"agree": 1, "disagree": 0}}, "all methods": {"on_each_member's_sign": {"agree": 1, "disagree": 1}, "on_each_pair's_order": {"agree": 1, "disagree": 0}}, "r²SCAN+rVV10 against rev-vdW-DF2": {"on_each_member's_sign": {"agree": 1, "disagree": 0, "too_close_to_tell": 1}, "on_each_pair's_order": {"agree": 1, "disagree": 0}, "mean_difference": -0.09, "mean_absolute_difference_as_percent_of_the_mean_size": 64.3, "mean_absolute_difference_in_changes_between_members_as_percent_of_their_mean_size": 0.0}, "optB88-vdW against rev-vdW-DF2": {"on_each_member's_sign": {"agree": 1, "disagree": 0, "too_close_to_tell": 1}, "on_each_pair's_order": {"agree": 1, "disagree": 0}, "mean_difference": 0.065, "mean_absolute_difference_as_percent_of_the_mean_size": 46.4, "mean_absolute_difference_in_changes_between_members_as_percent_of_their_mean_size": 10.7}, "RPBE against rev-vdW-DF2": {"on_each_member's_sign": {"agree": 1, "disagree": 0, "too_close_to_tell": 1}, "on_each_pair's_order": {"agree": 1, "disagree": 0}, "mean_difference": 0.045, "mean_absolute_difference_as_percent_of_the_mean_size": 32.1, "mean_absolute_difference_in_changes_between_members_as_percent_of_their_mean_size": 10.7}}}, {"quantity": "the barrier, as the rise from the reactants to the highest of them, the top and the products, in eV", "methods_and_checks": ["Plane-wave PAW DFT. rev-vdW-DF2 made the structures and vibrations, from starts that learned potentials proposed, and r²SCAN+rVV10, optB88-vdW and RPBE are single points on those structures. optB88-vdW is close kin to rev-vdW-DF2, so their agreement shows little, and RPBE has no dispersion, so it binds large fragments too weakly. A star marks what is adsorbed. Each fragment is alone in its cell on a clean face, where a film that grows is crowded and rough. Energies are electronic, with no zero-point energy unless they say so. Against 15 barriers of small molecules on Ru, Rh, Ir and NiAl, derived from measurements (three are those of functionals that match molecular beams, one of them RPBE), the mean absolute error was 0.41 eV (46% of the mean size) in rev-vdW-DF2, 0.50 (55%) in r²SCAN+rVV10, 0.35 (39%) in optB88-vdW and 0.16 (18%) in RPBE. On average rev-vdW-DF2 put the 7 from the gas 0.56 eV (77%) too low, the 5 splittings on the surface 0.29 eV (31%) too low and the 3 recombinations 0.28 eV (22%) too high. In rev-vdW-DF2, 29 differences between them of over 0.2 eV (0.87 on average) were 58% off, and 86% had the right sign. So rev-vdW-DF2 missed our pass mark (0.2 eV and 25%, with differences under 50% off and 85% right in sign). RPBE met it. Trends between faces are barely tested. No measured case had a halogen, a precursor or a large ligand, or was on Mo or a silicide."], "members": [{"member": "Ir(111)", "rev-vdW-DF2": 0.58, "r²SCAN+rVV10": 0.52, "optB88-vdW": 0.7, "RPBE": 0.63}, {"member": "Ru(0001)", "rev-vdW-DF2": 0.37, "r²SCAN+rVV10": 0.38, "optB88-vdW": 0.41, "RPBE": 0.34}], "agreement": {"margin": 0.05, "all methods but RPBE": {"on_each_member's_sign": {"agree": 2, "disagree": 0}, "on_each_pair's_order": {"agree": 1, "disagree": 0}}, "all methods": {"on_each_member's_sign": {"agree": 2, "disagree": 0}, "on_each_pair's_order": {"agree": 1, "disagree": 0}}, "r²SCAN+rVV10 against rev-vdW-DF2": {"on_each_member's_sign": {"agree": 2, "disagree": 0}, "on_each_pair's_order": {"agree": 1, "disagree": 0}, "mean_difference": -0.025, "mean_absolute_difference_as_percent_of_the_mean_size": 7.4, "mean_absolute_difference_in_changes_between_members_as_percent_of_their_mean_size": 33.3}, "optB88-vdW against rev-vdW-DF2": {"on_each_member's_sign": {"agree": 2, "disagree": 0}, "on_each_pair's_order": {"agree": 1, "disagree": 0}, "mean_difference": 0.08, "mean_absolute_difference_as_percent_of_the_mean_size": 16.8, "mean_absolute_difference_in_changes_between_members_as_percent_of_their_mean_size": 38.1}, "RPBE against rev-vdW-DF2": {"on_each_member's_sign": {"agree": 2, "disagree": 0}, "on_each_pair's_order": {"agree": 1, "disagree": 0}, "mean_difference": 0.01, "mean_absolute_difference_as_percent_of_the_mean_size": 8.4, "mean_absolute_difference_in_changes_between_members_as_percent_of_their_mean_size": 38.1}}}]}